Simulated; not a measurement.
{"formula": "Ba2In2O5", "space_group": "Ima2", "property": "point defect", "of": {"defect": "interstitial In"}, "method": {"name": "DD-RSH-CAM supercell at one k-point, with the atoms held where r²SCAN left them after a search in PBEsol, and corrected for its size", "program": "VASP 6.6.1, with our DFT code for the band gap and the permittivities, and pydefect 0.10.1 for the correction", "known_error": "This sort of defect wasn't checked systematically, but donors' levels deeper than 0.1 eV were 0.4 eV from measured ones on average, and anion vacancies' 0.2 eV."}, "notes": ["Charges from +3 to +1 were calculated, in a supercell of 90 atoms whose images lie 12.6 Å apart. There, at one mean-value k-point, away from Γ, VASP relaxed eight defect structures with PBEsol, and then, with r²SCAN, the best at each charge that the defect held. A relaxation stops, often at its first step in the second functional, once it is predicted to gain under 4 meV more in the first or 8 meV in the second, and that gain is counted. One that runs out of steps may have up to 50 meV left. The size correction (after Kumagai and Oba) uses a static permittivity of 13.0 to 16.7 by axis.", "Only its likeliest places were calculated, so a lower one may have been missed. Only the nearest neighbours are listed, so longer bonds may be left out.", "In our tests on nine oxides of Zn, Cd or main-group metals, DD-RSH-CAM's gap was always wider than the measured one, by 0.7 eV on average. So this gap may be too wide, and levels may lie nearer one edge or both than is given.", "The remaining notes are on the crystal's structure and ground state.", "The gap of an oxide of Zn, Cd, In or tetravalent Sn in r²SCAN is often half the real one."], "caution": "Some of these results are doubtful; see the notes after them.", "structure": {"cell": {"a": 16.709, "b": 6.135, "c": 5.983}, "sites": [["Ba", "8c", 0.1089, 0.0153, 0], ["In", "4a", 0, 0, 0.4952], ["In", "4b", 0.25, 0.5633, 0.0263], ["O", "4b", 0.25, 0.6332, 0.3687], ["O", "8c", 0.0081, 0.7459, 0.2488], ["O", "8c", 0.1371, 0.0537, 0.4742]], "relaxed_in": "r²SCAN", "starting_structure": "a calculated one from the Materials Project"}, "values": {"host_band_gap_eV": 3.26, "stable_charges": null, "transition_levels": [{"charges": "+3/+1", "above_valence_band_eV": 2.59, "below_conduction_band_eV": 0.68}, {"charges": "+1/0", "above_valence_band_eV": null, "below_conduction_band_eV": null}]}, "ground_state": {"method": "r²SCAN", "program": "our DFT code", "energy_above_hull_meV_per_atom": 1, "magnetic_order": "none"}, "notes_on_the_results": {"notes": ["VASP then ran DD-RSH-CAM on three of the defect's structures and on the perfect cell, with the atoms held. Those are the states that were stable in r²SCAN or might become so, and the hybrid hasn't tested any other charge. The valence-band top is the perfect cell's highest level, moved by r²SCAN's step from its k-point to the true top, and the gap of 3.3 eV is DD-RSH-CAM's by our DFT code. DD-RSH-CAM's share of exact exchange falls from 100% at short range to 24% at long range, which is the inverse of the crystal's electronic permittivity, and is half way between at 0.4 Å.", "The study in r²SCAN has these doubts. No charge more negative than +1 was calculated. The defect may rearrange again to take more carriers, so which of those are stable isn't known. The hybrid ran only on its structures, so a level beside a charge of 0 isn't settled here either.", "As the Fermi level rises through the gap, the defect's charge seems to go from +3 to +1, then 0. (+3/+1) lies 2.59 eV above the valence-band top and 0.68 eV below the conduction-band bottom. It takes more than one electron at once (negative U), and there the charge +2 lies 0.51 eV higher by a hydrogen-like estimate. (+1/0) is shallow: no supercell had that charge, and a hydrogen-like model with a calculated band mass of 0.28 free-electron masses binds it by roughly 0.019 eV. No negative state was found to be stable in the gap.", "Counting from the valence-band top, the study from r²SCAN's energies, in HSE06's gap of 2.2 eV, has (+3/+1) at 1.63 eV; (+1/0) shallow, about 0.019 eV from the conduction-band bottom by a hydrogen-like model. That puts (+3/+1) 0.56 eV below HSE06's conduction-band bottom. Not all of that study's levels are settled.", "At a charge of +3, it has 5 O at 2.16 to 2.23 Å. At a charge of +1, it has 3 O at 2.34 to 2.56 Å and 2 In at 2.77 to 2.81 Å.", "No run was made at a charge of 0, so a deeper state there isn't ruled out. No run was made at a negative charge, since the search stops where PBEsol shows no level of the defect's own for more electrons, so such a state isn't ruled out.", "The remaining notes are on the crystal's structure and ground state.", "Learned potentials relaxed some other structures of this formula and put them higher, and DFT didn't calculate them, so one may still be lower."]}, "run_times": {"this_property": ["Our DFT code, r²SCAN DFPT permittivity and Born charges with their ground state (18 atoms, 72 k-points, further k-points of its own for the field's response): 63 s on 16 vCPUs (AMD EPYC).", "Our DFT code, RPA@r²SCAN dielectric matrix at one q-point with its ground state (18 atoms, 4 k-points, 1,279 empty bands, 150 eV screening cutoff): 43 s on 16 vCPUs (AMD EPYC).", "Our DFT code, DD-RSH-CAM single point (18 atoms, 64 k-points): 3.6 min on 16 vCPUs (AMD EPYC).", "Our DFT code, r²SCAN single point (18 atoms, 32 k-points): 19 s on 4 vCPUs (Intel Xeon Platinum 8375C).", "Our DFT code, HSE06 single point (18 atoms, 64 k-points): 1.8 min on 16 vCPUs (AMD EPYC).", "Our DFT code, r²SCAN single point with band energies (18 atoms, 64 k-points, bands at 4 k-points): 21 s on 4 vCPUs (AMD EPYC).", "Our DFT code, r²SCAN DFPT Γ-point phonons, permittivity and Born charges with their ground state (18 atoms, 72 k-points, further k-points of its own for the field's response): 2.1 min on 16 vCPUs (Intel Xeon).", "pydefect, finite-size charge corrections, 16 runs: 2 to 5 s each on 4 vCPUs, summing to 38 s.", "Its runs, timed or not, include those on the perfect crystal, and the semilocal search for the defect's structures."]}}